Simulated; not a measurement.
{"material": "amorphous Sc₁O₁.₂₉N₀.₁₄ on InAlAs₂", "family": "amorphous insulators on silicon, germanium and other cubic channels", "design": {"channel": "InAlAs2", "host": "Sc", "guest": null, "share": 0.3, "nitrogen": 0.1}, "what": "one periodic stack of amorphous Sc₁O₁.₂₉N₀.₁₄ and InAlAs₂(001), with two interfaces", "formula": "Al24In24Sc62As40N10O90", "method": "A stack is periodic, with two abrupt interfaces on InAlAs₂(001), and has no native oxide, interlayer, hydrogen or fixed charge. Both of the channel's faces end in Al and In. The insulator has just enough extra anions to take the electrons of the faces' cut bonds. The channel is an unstrained, ordered cell of eight atoms, and not a random alloy. The insulator was melted and quenched between the faces by the learned potential PET-MAD, with every mass set to 25 u, under restraints that keep the channel whole, its back bonds free of anions, the anions apart and the film unpolarised. Then r²SCAN relaxed it for up to about eight steps at one k-point, with the channel's inner planes held, and lined up the two sides by the potentials at their atoms. The insulator's edges are medians over 6 cells of the glass alone, which PET-MAD quenched and r²SCAN relaxed. They are from PBE0 with 1/ε∞ of exact exchange, in one snapshot of PET-MAD's zero-point and 300 K vibrations. The channel's edges are HSE06's at r²SCAN's lattice, with the valence edge raised as spin–orbit coupling raises r²SCAN's. The code is our DFT code, but for the channel's lattice and spin–orbit shift and the glass's ε∞, which are VASP's.", "check_against_measurements": {"summary": "This method failed its check, against internal photoemission from one group on 12 channels and photoemission from seven groups on silicon. Between channels, a change in the insulator's conduction edge over the channel's valence edge was 0.68 eV off (root mean square), where 0.5 was allowed and predicting no change gives 0.70. A change of insulator was 0.69 eV off for electrons, against 0.64, and 0.87 for holes, against 0.92. Without silica, both were about twice as far off as predicting no change. Against internal photoemission, the conduction edges of insulators other than silica lay 0.5 eV too low on silicon, on average, and 0.5 eV too high on germanium. Barriers for holes were 0.7 eV too high on average, and Al₂O₃'s and HfO₂'s on silicon 0.9 to 2.3 eV too high. Nine of the alloy channels weren't compared, SiGe among them. The channel's gap, which the barrier for electrons subtracts, is unchecked, as are the density, the permittivity and the bonds.", "properties": {}}, "caveats": ["The potential feels no long-range field, and it sets where the ions near the interface end up, and so the interface's dipole. Melting eight pairs again in r²SCAN moved their mean barriers by up to 0.7 eV, and the standard errors leave that out.", "A stack has a gap if r²SCAN gives it over 0.3 eV at its one k-point. The others are averaged in, and the mean is unsound if they are the majority.", "By our own rule, a cell is partly crystallised if its cations' strongest Bragg peak is over half a perfect crystal's. Glassy ones have 0.15 to 0.4 of it, and some lie between.", "The hybrid's gaps of these glasses can miss those of real films by about 2 eV either way. Silica's is 9.9 eV against a measured 8.9 (Afanas'ev and Stesmans, 2000)."], "this_stack": {"electron_barrier_ev": 2.033, "hole_barrier_ev": 1.661, "r2scan_gap_at_one_k_point_ev": 1.914}, "mean_of_all_stacks": {"electron_barrier_ev": 1.767, "hole_barrier_ev": 1.927, "percent_with_a_gap": 100.0}, "partly_crystallised": false, "strongest_bragg_peak_of_the_cations": 0.177, "mean_atom_of_the_channel_faces": {"bonds_to_insulator_anions": 2.062, "bonds_to_insulator_cations": 0.25, "bonds_along_the_face": 0.0, "share_with_under_four_bonds": 0.0}, "largest_force_left_ev_angstrom": 0.074, "quench_ps": 13.8, "structure_from_learned_potential": {"lattice_angstrom": [[11.771, 0.0, 0.0], [0.0, 11.771, 0.0], [0.0, 0.0, 33.032]], "sites_fractional": [["Al", 0.9752, 0.9979, 0.4481], ["In", 0.2718, 0.3002, 0.4549], ["Al", 0.0312, 0.5256, 0.443], ["In", 0.253, 0.7557, 0.4306], ["Al", 0.5174, 0.0281, 0.4452], ["In", 0.7339, 0.2563, 0.4592], ["Al", 0.4857, 0.4976, 0.4526], ["In", 0.7655, 0.7755, 0.4296], ["As", 0.1167, 0.3716, 0.4026], ["As", 0.3779, 0.1399, 0.406], ["As", 0.1089, 0.8926, 0.3999], ["As", 0.4021, 0.6254, 0.3995], ["As", 0.6162, 0.3834, 0.4065], ["As", 0.8798, 0.1425, 0.4056], ["As", 0.6077, 0.8902, 0.3968], ["As", 0.8945, 0.6258, 0.3982], ["Al", 0.9999, 0.2487, 0.3577], ["In", 0.2565, 0.0112, 0.3572], ["Al", 0.0054, 0.7561, 0.355], ["In", 0.2527, 0.5, 0.3573], ["Al", 0.5026, 0.254, 0.3596], ["In", 0.7588, 0.014, 0.3564], ["Al", 0.5046, 0.7531, 0.3543], ["In", 0.7488, 0.4968, 0.3574], ["As", 0.1142, 0.125, 0.3118], ["As", 0.3858, 0.375, 0.3118], ["As", 0.1142, 0.625, 0.3118], ["As", 0.3858, 0.875, 0.3118], ["As", 0.6142, 0.125, 0.3118], ["As", 0.8858, 0.375, 0.3118], ["As", 0.6142, 0.625, 0.3118], ["As", 0.8858, 0.875, 0.3118], ["Al", 0.0, 0.0, 0.2673], ["In", 0.25, 0.25, 0.2673], ["Al", 0.0, 0.5, 0.2673], ["In", 0.25, 0.75, 0.2673], ["Al", 0.5, 0.0, 0.2673], ["In", 0.75, 0.25, 0.2673], ["Al", 0.5, 0.5, 0.2673], ["In", 0.75, 0.75, 0.2673], ["As", 0.1142, 0.375, 0.2227], ["As", 0.3858, 0.125, 0.2227], ["As", 0.1142, 0.875, 0.2227], ["As", 0.3858, 0.625, 0.2227], ["As", 0.6142, 0.375, 0.2227], ["As", 0.8858, 0.125, 0.2227], ["As", 0.6142, 0.875, 0.2227], ["As", 0.8858, 0.625, 0.2227], ["Al", 0.0, 0.25, 0.1782], ["In", 0.25, 0.0, 0.1782], ["Al", 0.0, 0.75, 0.1782], ["In", 0.25, 0.5, 0.1782], ["Al", 0.5, 0.25, 0.1782], ["In", 0.75, 0.0, 0.1782], ["Al", 0.5, 0.75, 0.1782], ["In", 0.75, 0.5, 0.1782], ["As", 0.1142, 0.125, 0.1336], ["As", 0.3858, 0.375, 0.1336], ["As", 0.1142, 0.625, 0.1336], ["As", 0.3858, 0.875, 0.1336], ["As", 0.6142, 0.125, 0.1336], ["As", 0.8858, 0.375, 0.1336], ["As", 0.6142, 0.625, 0.1336], ["As", 0.8858, 0.875, 0.1336], ["Al", 0.0018, 0.9992, 0.0913], ["In", 0.2474, 0.2534, 0.0855], ["Al", 0.0052, 0.4987, 0.0885], ["In", 0.2546, 0.7432, 0.0883], ["Al", 0.5008, 0.0043, 0.0882], ["In", 0.7523, 0.2468, 0.0875], ["Al", 0.4999, 0.5059, 0.0894], ["In", 0.7468, 0.753, 0.0881], ["As", 0.1196, 0.3891, 0.0387], ["As", 0.3922, 0.1283, 0.0402], ["As", 0.0998, 0.8625, 0.0485], ["As", 0.4109, 0.6411, 0.0412], ["As", 0.6125, 0.3813, 0.0441], ["As", 0.897, 0.1224, 0.0447], ["As", 0.6215, 0.891, 0.0419], ["As", 0.8947, 0.6311, 0.0459], ["Al", 0.0013, 0.2484, 0.9966], ["In", 0.253, 0.9753, 0.0105], ["Al", 0.9807, 0.7604, 0.9926], ["In", 0.2897, 0.5044, 0.9983], ["Al", 0.4983, 0.276, 0.9929], ["In", 0.7897, 0.9774, 0.9975], ["Al", 0.5026, 0.7969, 0.99], ["In", 0.7507, 0.5159, 0.0057], ["Sc", 0.186, 0.6417, 0.5078], ["O", 0.1661, 0.1562, 0.705], ["Sc", 0.3608, 0.0976, 0.6976], ["O", 0.6533, 0.4798, 0.5669], ["O", 0.0719, 0.6841, 0.9631], ["O", 0.265, 0.4626, 0.7926], ["Sc", 0.7298, 0.273, 0.6697], ["O", 0.1458, 0.7134, 0.8874], ["Sc", 0.5396, 0.8235, 0.6035], ["N", 0.4935, 0.9735, 0.4962], ["O", 0.5639, 0.7923, 0.544], ["Sc", 0.2522, 0.8019, 0.7503], ["Sc", 0.448, 0.3497, 0.7039], ["O", 0.8487, 0.2346, 0.5112], ["O", 0.6092, 0.2732, 0.7123], ["O", 0.8316, 0.6622, 0.555], ["O", 0.1493, 0.3853, 0.9206], ["Sc", 0.9695, 0.4451, 0.636], ["O", 0.8375, 0.1614, 0.5927], ["Sc", 0.0034, 0.1646, 0.6163], ["Sc", 0.2066, 0.5631, 0.6084], ["Sc", 0.9225, 0.9875, 0.7749], ["Sc", 0.0563, 0.1351, 0.8383], ["Sc", 0.2209, 0.5488, 0.7415], ["Sc", 0.8006, 0.7824, 0.6039], ["Sc", 0.3422, 0.0913, 0.6011], ["Sc", 0.8163, 0.2611, 0.8353], ["Sc", 0.937, 0.4746, 0.738], ["Sc", 0.6676, 0.0851, 0.7438], ["O", 0.2923, 0.7679, 0.4938], ["O", 0.287, 0.0027, 0.6518], ["N", 0.9395, 0.391, 0.5706], ["Sc", 0.7498, 0.2208, 0.9333], ["O", 0.1841, 0.4031, 0.621], ["O", 0.891, 0.0907, 0.8289], ["Sc", 0.5137, 0.6051, 0.7667], ["O", 0.3597, 0.2201, 0.7465], ["O", 0.7265, 0.7508, 0.4916], ["O", 0.7218, 0.1498, 0.8751], ["Sc", 0.9904, 0.3322, 0.516], ["O", 0.4572, 0.2312, 0.832], ["O", 0.15, 0.6114, 0.4505], ["O", 0.982, 0.0599, 0.664], ["Sc", 0.7877, 0.6091, 0.8093], ["O", 0.1808, 0.517, 0.5487], ["Sc", 0.5443, 0.1424, 0.5218], ["Sc", 0.2457, 0.3441, 0.5645], ["Sc", 0.3282, 0.1319, 0.8538], ["N", 0.3757, 0.2399, 0.6587], ["Sc", 0.6819, 0.3562, 0.7601], ["O", 0.8304, 0.3329, 0.7238], ["O", 0.2586, 0.9695, 0.7342], ["O", 0.0414, 0.7085, 0.5228], ["O", 0.1355, 0.7001, 0.7241], ["Sc", 0.1206, 0.977, 0.6882], ["N", 0.6423, 0.2687, 0.6143], ["O", 0.6517, 0.6804, 0.6081], ["O", 0.6922, 0.9028, 0.6228], ["O", 0.0474, 0.5475, 0.7804], ["O", 0.3715, 0.8171, 0.5856], ["O", 0.778, 0.4391, 0.804], ["O", 0.4259, 0.2101, 0.5645], ["Sc", 0.8044, 0.5149, 0.8994], ["Sc", 0.2063, 0.3077, 0.6713], ["Sc", 0.5909, 0.1161, 0.8381], ["O", 0.6762, 0.0566, 0.5452], ["O", 0.5074, 0.0129, 0.617], ["Sc", 0.5849, 0.9478, 0.6747], ["Sc", 0.6543, 0.5136, 0.6263], ["O", 0.1622, 0.2672, 0.5133], ["Sc", 0.8616, 0.0203, 0.8856], ["O", 0.8542, 0.6345, 0.7504], ["O", 0.2191, 0.2452, 0.8164], ["O", 0.8803, 0.7883, 0.6558], ["Sc", 0.2274, 0.7715, 0.9388], ["O", 0.4694, 0.0323, 0.8696], ["N", 0.9868, 0.8904, 0.7266], ["O", 0.2724, 0.6026, 0.9468], ["O", 0.0378, 0.9616, 0.877], ["N", 0.3656, 0.6637, 0.7407], ["Sc", 0.7121, 0.8485, 0.8229], ["O", 0.0178, 0.0541, 0.571], ["Sc", 0.9837, 0.2085, 0.7195], ["Sc", 0.8589, 0.9503, 0.6866], ["N", 0.3948, 0.3997, 0.4815], ["Sc", 0.1456, 0.0968, 0.536], ["O", 0.8315, 0.8955, 0.551], ["O", 0.2884, 0.4304, 0.7041], ["O", 0.1159, 0.1768, 0.9734], ["O", 0.0013, 0.1619, 0.898], ["O", 0.6507, 0.9936, 0.7983], ["O", 0.1453, 0.7979, 0.7971], ["O", 0.9674, 0.5075, 0.8986], ["Sc", 0.7188, 0.7297, 0.7325], ["Sc", 0.2123, 0.1188, 0.7672], ["O", 0.841, 0.0848, 0.7353], ["O", 0.3735, 0.3455, 0.9771], ["O", 0.8128, 0.0644, 0.9436], ["O", 0.0012, 0.5346, 0.689], ["O", 0.9803, 0.4835, 0.4902], ["Sc", 0.3735, 0.3293, 0.7929], ["O", 0.8804, 0.8894, 0.4616], ["Sc", 0.9884, 0.3338, 0.9048], ["Sc", 0.1149, 0.0523, 0.9263], ["Sc", 0.3935, 0.9775, 0.9188], ["O", 0.51, 0.4277, 0.7644], ["O", 0.5086, 0.4651, 0.6578], ["Sc", 0.2998, 0.8294, 0.6388], ["O", 0.7929, 0.4351, 0.6446], ["O", 0.9022, 0.3039, 0.9621], ["O", 0.6028, 0.234, 0.9601], ["Sc", 0.6502, 0.905, 0.5133], ["O", 0.9903, 0.307, 0.8386], ["O", 0.2993, 0.6555, 0.6478], ["Sc", 0.6716, 0.0899, 0.6086], ["O", 0.5625, 0.5532, 0.495], ["O", 0.1362, 0.8364, 0.6538], ["Sc", 0.4387, 0.6375, 0.6819], ["O", 0.6863, 0.2167, 0.7926], ["O", 0.045, 0.1135, 0.7732], ["O", 0.7662, 0.6537, 0.8685], ["O", 0.6305, 0.2946, 0.5196], ["N", 0.2792, 0.1214, 0.9143], ["Sc", 0.6603, 0.6402, 0.5366], ["O", 0.8022, 0.3451, 0.8904], ["O", 0.8605, 0.8253, 0.9703], ["O", 0.8674, 0.8267, 0.7995], ["O", 0.752, 0.5877, 0.9495], ["O", 0.1531, 0.9203, 0.9602], ["O", 0.4736, 0.8055, 0.6626], ["O", 0.3795, 0.8689, 0.9732], ["O", 0.7061, 0.8943, 0.7152], ["O", 0.7553, 0.8862, 0.8813], ["Sc", 0.0307, 0.7043, 0.6666], ["O", 0.1874, 0.1889, 0.5919], ["Sc", 0.5084, 0.4162, 0.5298], ["O", 0.7121, 0.0909, 0.6699], ["Sc", 0.9803, 0.5653, 0.5559], ["Sc", 0.7612, 0.3199, 0.567], ["O", 0.5137, 0.0412, 0.7163], ["O", 0.0557, 0.3429, 0.7482], ["O", 0.2926, 0.8743, 0.8931], ["Sc", 0.2436, 0.2675, 0.9466], ["O", 0.0203, 0.0555, 0.4935], ["O", 0.284, 0.009, 0.5487], ["Sc", 0.3781, 0.8766, 0.528], ["Sc", 0.1155, 0.5716, 0.9184], ["Sc", 0.0054, 0.7388, 0.7648], ["O", 0.6178, 0.1258, 0.4628], ["O", 0.5946, 0.7841, 0.9496], ["Sc", 0.8928, 0.7844, 0.5128], ["Sc", 0.1071, 0.3932, 0.8025], ["N", 0.6497, 0.7014, 0.7902], ["N", 0.0393, 0.6042, 0.6133], ["O", 0.2127, 0.0301, 0.8253], ["Sc", 0.4746, 0.3167, 0.6146], ["O", 0.3946, 0.4297, 0.5765], ["Sc", 0.8739, 0.068, 0.5407], ["Sc", 0.7416, 0.76, 0.9251], ["O", 0.0151, 0.289, 0.662], ["O", 0.5943, 0.6287, 0.7132], ["Sc", 0.1597, 0.859, 0.8536]]}, "structure_after_r2scan": {"lattice_angstrom": [[11.771, 0.0, 0.0], [0.0, 11.771, 0.0], [0.0, 0.0, 33.032]], "sites_fractional": [["Al", 0.9678, 0.9891, 0.4492], ["In", 0.2625, 0.2897, 0.4548], ["Al", 0.0227, 0.5134, 0.4434], ["In", 0.2414, 0.7426, 0.4323], ["Al", 0.5114, 0.011, 0.4437], ["In", 0.7229, 0.2399, 0.4584], ["Al", 0.4791, 0.4889, 0.4512], ["In", 0.7615, 0.7689, 0.4308], ["As", 0.1116, 0.3647, 0.4018], ["As", 0.3743, 0.1328, 0.4062], ["As", 0.1032, 0.885, 0.4013], ["As", 0.3959, 0.6225, 0.3996], ["As", 0.6126, 0.3758, 0.4063], ["As", 0.8771, 0.136, 0.4057], ["As", 0.6062, 0.8805, 0.3956], ["As", 0.8912, 0.6215, 0.3987], ["Al", 0.9955, 0.2437, 0.3574], ["In", 0.2506, 0.0052, 0.358], ["Al", 0.0015, 0.7519, 0.3553], ["In", 0.2483, 0.4958, 0.3578], ["Al", 0.4988, 0.2498, 0.3597], ["In", 0.7552, 0.0095, 0.3568], ["Al", 0.4995, 0.7479, 0.354], ["In", 0.7452, 0.4931, 0.3578], ["As", 0.1142, 0.125, 0.3118], ["As", 0.3858, 0.375, 0.3118], ["As", 0.1142, 0.625, 0.3118], ["As", 0.3858, 0.875, 0.3118], ["As", 0.6142, 0.125, 0.3118], ["As", 0.8858, 0.375, 0.3118], ["As", 0.6142, 0.625, 0.3118], ["As", 0.8858, 0.875, 0.3118], ["Al", 0.0, 0.0, 0.2673], ["In", 0.25, 0.25, 0.2673], ["Al", 0.0, 0.5, 0.2673], ["In", 0.25, 0.75, 0.2673], ["Al", 0.5, 0.0, 0.2673], ["In", 0.75, 0.25, 0.2673], ["Al", 0.5, 0.5, 0.2673], ["In", 0.75, 0.75, 0.2673], ["As", 0.1142, 0.375, 0.2227], ["As", 0.3858, 0.125, 0.2227], ["As", 0.1142, 0.875, 0.2227], ["As", 0.3858, 0.625, 0.2227], ["As", 0.6142, 0.375, 0.2227], ["As", 0.8858, 0.125, 0.2227], ["As", 0.6142, 0.875, 0.2227], ["As", 0.8858, 0.625, 0.2227], ["Al", 0.0, 0.25, 0.1782], ["In", 0.25, 0.0, 0.1782], ["Al", 0.0, 0.75, 0.1782], ["In", 0.25, 0.5, 0.1782], ["Al", 0.5, 0.25, 0.1782], ["In", 0.75, 0.0, 0.1782], ["Al", 0.5, 0.75, 0.1782], ["In", 0.75, 0.5, 0.1782], ["As", 0.1142, 0.125, 0.1336], ["As", 0.3858, 0.375, 0.1336], ["As", 0.1142, 0.625, 0.1336], ["As", 0.3858, 0.875, 0.1336], ["As", 0.6142, 0.125, 0.1336], ["As", 0.8858, 0.375, 0.1336], ["As", 0.6142, 0.625, 0.1336], ["As", 0.8858, 0.875, 0.1336], ["Al", 0.0015, 0.9992, 0.0909], ["In", 0.2475, 0.2516, 0.0862], ["Al", 0.0045, 0.499, 0.0893], ["In", 0.2548, 0.7411, 0.0887], ["Al", 0.4998, 0.0046, 0.0886], ["In", 0.7475, 0.2486, 0.0878], ["Al", 0.5048, 0.5022, 0.0879], ["In", 0.747, 0.7488, 0.0882], ["As", 0.1176, 0.3874, 0.0403], ["As", 0.3874, 0.1248, 0.0403], ["As", 0.0952, 0.8563, 0.0486], ["As", 0.407, 0.6362, 0.0413], ["As", 0.6131, 0.3764, 0.041], ["As", 0.8908, 0.1213, 0.0456], ["As", 0.6164, 0.8848, 0.0441], ["As", 0.8839, 0.6152, 0.046], ["Al", 0.9884, 0.2566, 0.0002], ["In", 0.2561, 0.9621, 0.0126], ["Al", 0.9706, 0.7469, 0.9973], ["In", 0.2834, 0.4996, 0.9985], ["Al", 0.4865, 0.2714, 0.9929], ["In", 0.7804, 0.9726, 0.0006], ["Al", 0.4996, 0.7868, 0.9927], ["In", 0.782, 0.4698, 0.9984], ["Sc", 0.176, 0.6255, 0.5094], ["O", 0.1495, 0.1299, 0.7055], ["Sc", 0.3504, 0.069, 0.6993], ["O", 0.6421, 0.4563, 0.566], ["O", 0.061, 0.6805, 0.9646], ["O", 0.2367, 0.4427, 0.7868], ["Sc", 0.723, 0.2449, 0.6697], ["O", 0.1263, 0.7024, 0.8888], ["Sc", 0.5299, 0.7978, 0.6041], ["N", 0.484, 0.9533, 0.4942], ["O", 0.5521, 0.7728, 0.5441], ["Sc", 0.2392, 0.7727, 0.7518], ["Sc", 0.4356, 0.325, 0.7006], ["O", 0.8343, 0.2151, 0.5108], ["O", 0.5953, 0.2594, 0.7074], ["O", 0.8188, 0.641, 0.5542], ["O", 0.1306, 0.3795, 0.9192], ["Sc", 0.9601, 0.4184, 0.6358], ["O", 0.8272, 0.136, 0.5913], ["Sc", 0.9858, 0.1344, 0.6173], ["Sc", 0.1797, 0.55, 0.6119], ["Sc", 0.9152, 0.9621, 0.7768], ["Sc", 0.0413, 0.1173, 0.8402], ["Sc", 0.2171, 0.5201, 0.7332], ["Sc", 0.7914, 0.7559, 0.6055], ["Sc", 0.3355, 0.0656, 0.6033], ["Sc", 0.7981, 0.2373, 0.8355], ["Sc", 0.9193, 0.447, 0.7345], ["Sc", 0.6544, 0.0289, 0.752], ["O", 0.2791, 0.7539, 0.4952], ["O", 0.2744, 0.9755, 0.6532], ["N", 0.9304, 0.3678, 0.5697], ["Sc", 0.7274, 0.2036, 0.9314], ["O", 0.1571, 0.3879, 0.6225], ["O", 0.8766, 0.0708, 0.83], ["Sc", 0.508, 0.5749, 0.7643], ["O", 0.3421, 0.1918, 0.7458], ["O", 0.7175, 0.7333, 0.4913], ["O", 0.7035, 0.1301, 0.8754], ["Sc", 0.978, 0.3094, 0.5142], ["O", 0.4406, 0.2078, 0.8287], ["O", 0.1423, 0.5974, 0.4517], ["O", 0.9688, 0.0282, 0.6642], ["Sc", 0.7944, 0.5663, 0.8035], ["O", 0.1653, 0.5052, 0.5522], ["Sc", 0.5377, 0.1191, 0.5205], ["Sc", 0.2179, 0.3337, 0.5668], ["Sc", 0.3106, 0.1194, 0.8536], ["N", 0.3649, 0.2066, 0.6565], ["Sc", 0.6603, 0.3174, 0.7595], ["O", 0.8178, 0.2995, 0.7242], ["O", 0.2456, 0.9416, 0.7357], ["O", 0.0291, 0.6878, 0.523], ["O", 0.1199, 0.6675, 0.7288], ["Sc", 0.1073, 0.9485, 0.69], ["N", 0.6377, 0.2486, 0.6135], ["O", 0.6399, 0.6534, 0.608], ["O", 0.6809, 0.8752, 0.6224], ["O", 0.9796, 0.5203, 0.7909], ["O", 0.3592, 0.7953, 0.5866], ["O", 0.7555, 0.4001, 0.8033], ["O", 0.436, 0.1667, 0.5672], ["Sc", 0.7864, 0.5015, 0.895], ["Sc", 0.1931, 0.2709, 0.6669], ["Sc", 0.5704, 0.0867, 0.8404], ["O", 0.6684, 0.0324, 0.5441], ["O", 0.4981, 0.9857, 0.6193], ["Sc", 0.5748, 0.9275, 0.6743], ["Sc", 0.6448, 0.4837, 0.6266], ["O", 0.1527, 0.2538, 0.5142], ["Sc", 0.8463, 0.0032, 0.887], ["O", 0.847, 0.6126, 0.7419], ["O", 0.2019, 0.227, 0.8157], ["O", 0.8596, 0.7628, 0.6603], ["Sc", 0.2149, 0.7563, 0.9382], ["O", 0.4462, 0.0239, 0.8759], ["N", 0.9783, 0.8653, 0.7284], ["O", 0.2568, 0.5892, 0.946], ["O", 0.0284, 0.9566, 0.8792], ["N", 0.3574, 0.6355, 0.7378], ["Sc", 0.7126, 0.7974, 0.8279], ["O", 0.0108, 0.0313, 0.5709], ["Sc", 0.9692, 0.1853, 0.7213], ["Sc", 0.845, 0.9268, 0.6886], ["N", 0.3856, 0.3925, 0.4784], ["Sc", 0.1391, 0.0819, 0.5377], ["O", 0.8263, 0.8732, 0.5538], ["O", 0.2742, 0.3929, 0.6999], ["O", 0.0933, 0.1845, 0.9728], ["O", 0.966, 0.1501, 0.9014], ["O", 0.6355, 0.9508, 0.806], ["O", 0.1349, 0.775, 0.7993], ["O", 0.9496, 0.4954, 0.8972], ["Sc", 0.7075, 0.7013, 0.7293], ["Sc", 0.198, 0.0936, 0.7677], ["O", 0.8253, 0.0509, 0.7378], ["O", 0.3617, 0.3411, 0.9764], ["O", 0.7932, 0.0518, 0.9453], ["O", 0.0109, 0.502, 0.6898], ["O", 0.9712, 0.463, 0.4895], ["Sc", 0.3519, 0.3068, 0.7901], ["O", 0.8695, 0.8851, 0.4652], ["Sc", 0.9708, 0.323, 0.9042], ["Sc", 0.0912, 0.0529, 0.9299], ["Sc", 0.3546, 0.9686, 0.9225], ["O", 0.4921, 0.3981, 0.7625], ["O", 0.4927, 0.4395, 0.6543], ["Sc", 0.2905, 0.8042, 0.6406], ["O", 0.7862, 0.4139, 0.6475], ["O", 0.8828, 0.3249, 0.9698], ["O", 0.5833, 0.2253, 0.9579], ["Sc", 0.6388, 0.8834, 0.5126], ["O", 0.975, 0.286, 0.8406], ["O", 0.2872, 0.6292, 0.649], ["Sc", 0.6605, 0.0661, 0.6074], ["O", 0.5534, 0.5388, 0.4946], ["O", 0.1262, 0.8027, 0.6584], ["Sc", 0.4339, 0.6134, 0.6795], ["O", 0.6668, 0.1776, 0.7925], ["O", 0.0306, 0.094, 0.7749], ["O", 0.7593, 0.6321, 0.8595], ["O", 0.6165, 0.275, 0.5173], ["N", 0.2466, 0.1217, 0.912], ["Sc", 0.6496, 0.6196, 0.5374], ["O", 0.7875, 0.3283, 0.8911], ["O", 0.8545, 0.8193, 0.9752], ["O", 0.8641, 0.8028, 0.8011], ["O", 0.7554, 0.5725, 0.9472], ["O", 0.1759, 0.9265, 0.9566], ["O", 0.4638, 0.7812, 0.6628], ["O", 0.3794, 0.8611, 0.9754], ["O", 0.6905, 0.8716, 0.7172], ["O", 0.7563, 0.8579, 0.8851], ["Sc", 0.0099, 0.6799, 0.6716], ["O", 0.1777, 0.1728, 0.5943], ["Sc", 0.4971, 0.3976, 0.5275], ["O", 0.706, 0.0638, 0.6671], ["Sc", 0.9657, 0.5442, 0.5558], ["Sc", 0.7499, 0.2966, 0.565], ["O", 0.5052, 0.0162, 0.7183], ["O", 0.036, 0.3238, 0.7495], ["O", 0.2868, 0.8497, 0.8914], ["Sc", 0.227, 0.267, 0.9461], ["O", 0.0138, 0.0503, 0.4939], ["O", 0.2747, 0.9905, 0.5494], ["Sc", 0.3693, 0.8587, 0.5291], ["Sc", 0.0941, 0.5618, 0.9196], ["Sc", 0.9921, 0.7146, 0.7682], ["O", 0.6144, 0.1046, 0.461], ["O", 0.5946, 0.7642, 0.9546], ["Sc", 0.8819, 0.7654, 0.5141], ["Sc", 0.0824, 0.3789, 0.803], ["N", 0.6484, 0.6657, 0.7865], ["N", 0.0117, 0.5888, 0.6147], ["O", 0.1997, 0.0104, 0.8255], ["Sc", 0.4669, 0.2866, 0.6124], ["O", 0.3786, 0.3885, 0.5727], ["Sc", 0.8661, 0.0438, 0.5401], ["Sc", 0.7421, 0.7463, 0.9324], ["O", 0.9971, 0.2589, 0.6623], ["O", 0.586, 0.5954, 0.7102], ["Sc", 0.1487, 0.8475, 0.8545]]}, "definitions": "The barrier for holes is the channel's valence edge less the insulator's, and that for electrons is the insulator's conduction edge less the channel's. By our own rule, the glass's valence edge passes over one filled level for every 20 anions, which in oxides usually puts it 0.2 to 0.7 eV under the highest, and with nitrogen can put it further. Its conduction edge passes over up to as many empty levels that are spread over fewer than ten atoms.", "run_times": ["r²SCAN and HSE06 on the channel's crystal in our DFT code (8 atoms): 322 s on 16 vCPUs (Intel Xeon).", "melt, quench and vibrations of the glass with PET-MAD, 6 runs (107 atoms): 2,250 to 2,379 s each on 4 vCPUs (AMD EPYC).", "r²SCAN relaxation of the glass in our DFT code, 6 runs (107 atoms): 133 to 619 s each on 16 vCPUs (AMD EPYC, Intel Xeon).", "levels of the glass in our DFT code, once with HSE06 and twice with dielectric-dependent PBE0, 6 runs (107 atoms): 190 to 621 s each on 16 vCPUs (AMD EPYC, Intel Xeon).", "melt and quench of the insulator on the channel with PET-MAD, 10 runs (250 atoms): 735 to 2,441 s each on 16 vCPUs (AMD EPYC, Intel Xeon).", "r²SCAN relaxation of the stack in our DFT code, 10 runs (250 atoms): 259 to 1,109 s each on 16 vCPUs (AMD EPYC, Intel Xeon)."]}